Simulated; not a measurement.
{"formula": "PdTaF6", "space_group": "I4/mmm", "property": "relaxed structure and formation energy", "method": {"name": "r²SCAN", "program": "dft", "known_error": "On oxides and halides in our tests, it missed measured formation enthalpies by 0.07 eV per atom and volumes by 1% on average. Its competing phases and elements may have used any of our builds. Put on one zero, their energies agreed within 0.13 meV per atom in nine of ten, but about one magnetic run in fifty ended in another state."}, "notes": ["A learned potential took the relaxation's first steps, and DFT finished it. No distortion of lower symmetry was looked for, except any that an order of spins or orbitals brings, so the crystal may be unstable against one.", "The values with spin–orbit coupling rest on a further run, with no atom moved and the spins started along c. All the others leave it out.", "The hull is built from a list of measured and predicted phases of these elements, in the same method. Most of those were relaxed by a learned potential and then loosely by DFT, which in a few left the potential's cell as it was.", "In our tests the cohesive energies of 22 transition metals missed by 0.4 eV per atom on average, and a compound carries its elements' errors in proportion.", "A label such as F1 counts that element's sites, in the structure's order.", "The formation energy is relative to fcc Pd (ferromagnetic in r²SCAN, unlike the real metal; the moments lower that metal by about 10 meV per Pd atom), bcc Ta and F₂ molecules.", "Our list of phases has no other structure of this formula, so none was compared.", "Its gap is called direct or indirect in the zone of the magnetic cell, which is 4 times as large as the crystal's primitive cell and folds its bands.", "r²SCAN can choose the wrong magnetic order, or give one to a crystal that really has none."], "caution": "Some of these results are doubtful; see the notes after them.", "values": {"formation_energy_eV_per_atom": -2.763, "energy_above_hull_meV_per_atom": 103, "cohesive_energy_eV_per_atom": 4.93, "band_gap_eV": 0.89, "gap_is_direct": false, "least_direct_gap_eV": 1.04, "density_g_per_cm3": 4.14, "volume_Å3_per_atom": 20.14, "magnetic_order": "antiferromagnetic", "kind_of_order_is_decided_in_this_method": null, "net_moment_μB_per_formula_unit": 0.0, "formation_energy_with_spin_orbit_eV_per_atom": -2.76, "band_gap_with_spin_orbit_eV": 0.84, "dimensions_of_bonding": 3, "is_polar": false, "nearest_neighbours_Å": {"Ta–F": 1.9, "Pd–F": 2.21}, "neighbours": {"Pd": "6 F (2 at 2.21 and 4 at 2.52 Å, the nearest two 180° apart)", "Ta": "6 F (4 at 1.90 and 2 at 1.92 Å) [TaF₆ octahedron]", "F1": "1 Ta at 1.92 Å and 1 Pd at 2.21 Å (Ta–F–Pd 180°)", "F2": "1 Ta at 1.90 Å and 1 Pd at 2.52 Å (Ta–F–Pd 180°)"}, "lowest_mixture_of_other_formulas": [{"formula": "TaF5", "space_group": "C2/m", "share_of_atoms": 0.75, "formation_energy_eV_per_atom": -3.468, "structure_is_from": "the Materials Project"}, {"formula": "PdF2", "space_group": "Pa-3", "share_of_atoms": 0.188, "formation_energy_eV_per_atom": -1.412, "structure_is_from": "the Materials Project"}, {"formula": "Pd", "share_of_atoms": 0.062}], "energy_above_that_mixture_meV_per_atom": 103}, "structure": {"cell": {"a": 6.245, "c": 8.262}, "sites": [["Pd", "2a", 0, 0, 0], ["Ta", "2b", 0, 0, 0.5], ["F", "4e", 0, 0, 0.2675], ["F", "8h", 0.2848, 0.2848, 0]], "relaxed_in": "r²SCAN", "before_relaxation": {"source": "a calculated one from the Alexandria database", "space_group": "Fm-3m", "cell": {"a": 8.7}, "sites": [["Pd", "4a", 0, 0, 0], ["Ta", "4b", 0.5, 0.5, 0.5], ["F", "24e", 0.2784, 0, 0]]}}, "notes_on_the_results": {"notes": ["The crystal's relaxation began in space group Fm-3m with 8 atoms in the primitive cell, and didn't keep that symmetry.", "Through its 6 F, Pd shares corners with 6 Ta. Through its 6 F, Ta shares corners with 6 Pd.", "The PdF₂ in the mixture lies 2 meV per atom below its usual form, which is in space group P4_2/mnm (COD 2310524).", "Without a U, the gap in r²SCAN of a compound with moments on an open d shell can be several times too narrow.", "The search for the ground state also went on from the structure and moments of another calculation of this crystal, which had ended lower than its usual starts, and whose times aren't counted here.", "Another kind of magnetic order may lie about as low."]}, "run_times": {"relaxation_and_ground_state": ["The learned potential PET-MAD, first guess at the structure, which DFT may not use (8 atoms): 11 s on 4 vCPUs (Intel Xeon).", "r²SCAN single point, 25 runs: from 4 s (8 atoms, 6×6×6 k-mesh, light settings) to 18 s (16 atoms, 64 k-points, spin-polarised, light settings) on 4 vCPUs (AMD EPYC), summing to 3.7 min.", "r²SCAN single point (32 atoms, 54 k-points, spin-polarised, light settings): 18 s on 16 vCPUs (AMD EPYC).", "r²SCAN relaxation, 2 runs (8 atoms, spin-polarised): 13 s (6×6×6 k-mesh, 4 steps) and 17 s (5×5×5 k-mesh, 7 steps) on 4 vCPUs (AMD EPYC).", "r²SCAN relaxation, 3 runs (16 atoms, spin-polarised): from 7 s (108 k-points, 2 steps) to 15 s (64 k-points, 7 steps) on 16 vCPUs, summing to 32 s.", "r²SCAN single point (32 atoms, 75 k-points, spin-polarised): 1.8 min on 4 vCPUs (Intel Xeon).", "r²SCAN relaxation, 4 runs (32 atoms, spin-polarised): from 69 s (32 k-points, 5 steps) to 3.8 min (75 k-points, 2 steps) on 4 vCPUs (Intel Xeon), summing to 8.2 min.", "r²SCAN single point with band energies, 3 runs (32 atoms, spin-polarised): from 80 s (16 k-points, bands at 13 k-points) to 2.6 min (75 k-points, bands at 39 k-points) on 4 vCPUs (Intel Xeon), summing to 6.5 min.", "r²SCAN+SOC single point with band energies (32 atoms, 16 k-points, bands at 13 k-points): 24 min on 4 vCPUs (Intel Xeon).", "Together these used 3.2 vCPU-hours."]}}